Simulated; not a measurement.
{"formula": "NbSiO4", "space_group": "I4_1/amd", "property": "magnetic ordering temperature, exchange couplings and magnons", "method": {"name": "r²SCAN fit to collinear orders' energies, with a classical Monte Carlo", "program": "The DFT code and UppASD 6.0.2", "known_error": "On insulators in our tests, it came within a quarter of the measured ordering temperature for 8 of 17, and was mostly too high."}, "notes": ["These values belong to the calculated collinear order, which may well not be the real one, and another order would have others.", "The couplings are from the energies of collinear orders, with the relaxed crystal held. 12 runs were made, in cells of up to 24 atoms. The k-meshes have 72 to 144 points.", "The model leaves out anisotropy, which can hold a collinear order against a small gain.", "The Curie–Weiss temperature is much rougher than an ordering temperature, and can have the wrong sign where couplings compete.", "A coupling's neighbours are the number of such pairs that an atom of its first site has, on average.", "With the same couplings, quantum spins S would have mean-field and Curie–Weiss temperatures (S + 1)/S times as large as these classical ones.", "The remaining notes are on the crystal's structure and ground state.", "r²SCAN can choose the wrong magnetic order, or give one to a crystal that really has none."], "caution": "Some of these results are doubtful; see the notes after them.", "values": {"neel_temperature_K": null, "mean_field_temperature_K": null, "curie_weiss_temperature_K": -71, "model_keeps_the_order": false, "magnon_bandwidth_meV": null, "mean_spins_with_what_they_induce_μB": {"Nb": 1.0}, "chief_couplings": [{"pair": "Nb–Nb", "distance_Å": 3.62, "neighbours": 4, "spins": "opposed", "J_meV": -3.78}, {"pair": "Nb–Nb", "distance_Å": 5.5, "neighbours": 4, "spins": "opposed", "J_meV": 0.38}, {"pair": "Nb–Nb", "distance_Å": 5.52, "neighbours": 8, "spins": "parallel", "J_meV": 0.07}, {"pair": "Nb–Nb", "distance_Å": 6.61, "neighbours": 4, "spins": "parallel", "J_meV": -1.35}]}, "structure": {"origin_choice": 2, "cell": {"a": 6.612, "c": 5.861}, "sites": [["Nb", "4a", 0, 0.75, 0.125], ["Si", "4b", 0, 0.25, 0.375], ["O", "16h", 0, 0.0702, 0.1876]], "relaxed_in": "r²SCAN", "starting_structure": "a calculated one from the Alexandria database"}, "ground_state": {"method": "r²SCAN", "program": "dft", "energy_above_hull_meV_per_atom": 101, "magnetic_order": "antiferromagnetic"}, "notes_on_the_results": {"notes": ["They are fitted to E = −Σ J e·e over pairs of unit vectors, so a positive J favours parallel spins. There are 5 couplings, out to 6.6 Å, which take in those of longer bonds. Of the couplings, 1 is too small to tell from none, and taken as none. The fit misses the energies by 0.09 meV per spin, where those energies span 14 meV per spin.", "All of one atom's couplings add up to: Nb +8.77 meV. In such a sum each counts as positive where it favours this order. In the model, parallel spins lie 14 meV per spin above this order, with the structure held.", "Cooled in UppASD, the model ends in a spiral or canted state, 0.58 meV per spin below this order. That gain is 11.6% of the cooled state's energy. In that state the Nb–Nb pairs at 3.62 Å that are opposed in this order have a mean cosine of −0.65, and the Nb–Nb pairs at 6.61 Å that are parallel in this order have a mean cosine of −0.14.", "In a classical Monte Carlo (UppASD) the cooled state orders at 9.7 K, against 38 K in mean field. Since that state isn't the collinear order that was calculated, neither of its temperatures is given as a value.", "The remaining notes are on the crystal's structure and ground state.", "Without a U, the gap in r²SCAN of a compound with moments on an open d shell can be several times too narrow."]}, "run_times": {"this_property": ["r²SCAN single point, 5 runs (spin-polarised): from 8 s (12 atoms, 144 k-points) to 28 s (24 atoms, 72 k-points) on 4 vCPUs (AMD EPYC), summing to 84 s.", "r²SCAN single point, 7 runs (24 atoms, spin-polarised): from 6 s (81 k-points) to 14 s (96 k-points) on 16 vCPUs (AMD EPYC), summing to 63 s.", "UppASD, classical Heisenberg Monte Carlo temperature scan with the model's ground state (2 spins and 20 couplings per cell, supercells of some thousands of spins): 36 s on 16 vCPUs (Intel Xeon).", "Together these used 32 vCPU-minutes."]}}